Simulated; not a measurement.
{"formula": "BiMn2O6", "space_group": "P-31m", "property": "refractive index and optical absorption", "method": {"name": "r²SCAN+U by independent particles, moved to HSE06's gap, without excitons, local fields, phonons or spin–orbit coupling", "program": "dft", "known_error": "We have no test on magnets, and in our tests on 54 other crystals with direct gaps over 1.2 eV, it missed the refractive index measured below the gap by 3% on average."}, "notes": ["In a magnet one shift for all transitions is crude, and those within an ion's own shell, which colour many such crystals, are missing. If p, d or f levels of Bi form a band edge, spin–orbit coupling mixes them, which can brighten a weak or forbidden transition, though not one that parity forbids.", "HSE06 can hold up moments and open a false gap in a compound that is really a metal, as many with one d electron or a mixed valence are.", "The onsets share the error of HSE06's gap. In our tests on 44 magnetic insulators of 3d metals, HSE06 missed the measured gap, mostly an edge of absorption, by 0.7 eV on average, and was usually too wide.", "The remaining notes are on the crystal's structure and ground state.", "In our tests on oxides, the gap in r²SCAN with a U missed measured ones by 0.5 eV on average, and was about as often too wide as too narrow.", "r²SCAN+U can choose the wrong magnetic order, or give one to a crystal that really has none."], "caution": "Some of these results are doubtful; see the notes after them.", "values": {"refractive_index_at_long_wavelengths": 2.96, "electronic_permittivity": 8.79, "refractive_index_at_589_nm": 2.99, "refractive_index_at_589_nm_by_polarisation": {"across c": 2.96, "along c": 3.06}, "birefringence_at_long_wavelengths": 0.161, "birefringence_at_589_nm": 0.098, "abbe_number": null, "onset_of_direct_absorption_at_1_per_μm_eV": 1.53, "onset_above_band_gap_eV": 0.57, "onset_of_direct_absorption_at_10_per_μm_eV": 1.57, "direct_absorption_at_589_nm_per_μm": 8.5, "efficiency_of_an_ideal_solar_cell_0.5_μm_thick_by_direct_absorption_percent": 17.0}, "structure": {"cell": {"a": 4.956, "c": 9.423}, "sites": [["Bi", "1a", 0, 0, 0], ["Bi", "1b", 0, 0, 0.5], ["Mn", "4h", "1/3", "2/3", 0.2579], ["O", "6k", 0.3538, 0, 0.3701], ["O", "6k", 0.3807, 0, 0.8508]], "relaxed_in": "r²SCAN+U (U = 1.7 eV on Mn)", "starting_structure": "a calculated one from the Alexandria database"}, "ground_state": {"method": "r²SCAN+U", "program": "dft", "energy_above_hull_meV_per_atom": 0, "magnetic_order": "antiferromagnetic"}, "notes_on_the_results": {"notes": ["Every transition is moved up by 0.71 eV, which makes the least direct gap 1.53 eV, as in HSE06. The band gap in HSE06 is 0.96 eV, and without phonons nothing is absorbed between the two.", "The transition across r²SCAN+U's least direct gap is weak: its Kane energy 2|p|²/m is 0.37 eV, as a mean over polarisations (0.27 across c and 0.59 along c). The first transition at that point whose mean Kane energy is 1 eV or more lies 2.96 eV higher. But absorption is strong just above that gap, so the transition across the least direct gap doesn't describe the edge.", "Up to 9 eV, the mean ε₂, smoothed by 0.1 eV, has 6 peaks, of which the lowest in energy and the most prominent are 11 at 1.7 eV, 4.5 at 2.2 eV, 4.1 at 3.0 eV and 11 at 5.0 eV.", "Light of 589 nm lies above the direct gap, so the index there is the real part of a complex one, which we haven't tested and which can change fast with the wavelength. The mean index rises by 0.3074 from 656 to 486 nm, for an Abbe number of 6.6, which doesn't count, since the crystal absorbs at or near those wavelengths.", "Sunlight (AM1.5G) offers 50.4 mA/cm² above the band gap of 0.96 eV, of which a film 500 nm thick on a mirror, with no reflection at its front, absorbs 28.1 by direct transitions. With only the radiative loss of a perfect absorber with that gap, a film's efficiency would be 17.0%. With so indirect a gap a real film also absorbs with a phonon's help, as silicon does, and could be far more efficient.", "The remaining notes are on the crystal's structure and ground state.", "The crystal's relaxation began in space group P-31m with 9 atoms in the primitive cell, and didn't keep that symmetry.", "Against the structure on which the magnetic orders were first compared, the lowest one's relaxation shifts atoms by up to 0.12 Å.", "The ground state's band edges weren't searched for again with spin–orbit coupling, so its gap with that may be too wide."]}, "run_times": {"this_property": ["HSE06 single point with band energies, 2 runs (36 atoms, 48 k-points, bands at 4 k-points, spin-polarised): 2.1 to 2.2 min each on 32 vCPUs (AMD EPYC).", "PBEsol+U single point, 6 runs (36 atoms, 9 k-points, spin-polarised): 10 to 19 s each on 4 vCPUs (AMD EPYC), summing to 93 s.", "PBEsol+U search for the lowest filling of the orbitals (36 atoms, 9 k-points, spin-polarised, light settings): 8 s on 4 vCPUs (AMD EPYC).", "r²SCAN+U single point with independent-particle optics (36 atoms, 300 k-points, 295 bands, k·p interpolation between the k-points, spin-polarised): 2.9 min on 16 vCPUs (AMD EPYC).", "r²SCAN+U single point with independent-particle optics (36 atoms, 300 k-points, 1 k-point for the optics, 85 empty bands, spin-polarised): 77 s on 16 vCPUs (AMD EPYC).", "Together these used 3.5 vCPU-hours."]}}